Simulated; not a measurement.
{"formula": "KTlBa2I6", "space_group": "R3", "property": "electric field gradients and quadrupole couplings", "method": {"name": "r²SCAN+rVV10", "program": "dft", "known_error": "In our tests on 74 crystals, 83 quadrupole couplings of various elements lay typically 10% from the measured ones, and within 25% four times in five, though small ones can be far off."}, "notes": ["The gradients are for atoms at rest. Vzz is the tensor's principal value of largest size. A coupling is the size of eQVzz/h, for the isotope's tabulated quadrupole moment Q (Stone, IAEA, INDC(NDS)-0833, 2021). A site's number counts its element's sites in the structure's order.", "Spin–orbit coupling is left out, which can move the gradients at and beside Tl and I. In our tests it moved some heavy elements' by next to nothing, and Bi's in Bi₂Se₃ by over half.", "We haven't compared a gradient at Tl with measurement, so the known error doesn't cover it.", "The remaining notes are on the crystal's structure and ground state.", "Without spin–orbit coupling, the gap in r²SCAN+rVV10 of a halide of Tl or Pb is typically about 10% too narrow.", "With spin–orbit coupling a gap in r²SCAN+rVV10 is usually too narrow, so it needn't be nearer the real one than the gap without."], "caution": "Some of these results are doubtful; see the notes after them.", "structure": {"cell": {"a": 8.823, "c": 22.52}, "sites": [["K", "3a", 0, 0, 0], ["Tl", "3a", 0, 0, 0.4993], ["Ba", "3a", 0, 0, 0.2944], ["Ba", "3a", 0, 0, 0.7939], ["I", "9b", 0.0091, 0.3015, 0.8942], ["I", "9b", 0.0057, 0.7059, 0.3952]], "relaxed_in": "r²SCAN+rVV10", "starting_structure": "a calculated one from the Alexandria database"}, "values": {"sites": {"K": {"Vzz_1e21_V_per_m2": 0.42, "asymmetry": 0.0, "isotope": "39K", "quadrupole_coupling_size_MHz": 0.609, "highest_NQR_line_MHz": 0.305}, "Tl": {"Vzz_1e21_V_per_m2": 2.38, "asymmetry": 0.0}, "Ba1": {"Vzz_1e21_V_per_m2": 2.0, "asymmetry": 0.0, "isotope": "137Ba", "quadrupole_coupling_size_MHz": 11.4, "highest_NQR_line_MHz": 5.7}, "Ba2": {"Vzz_1e21_V_per_m2": 2.39, "asymmetry": 0.0, "isotope": "137Ba", "quadrupole_coupling_size_MHz": 13.6, "highest_NQR_line_MHz": 6.81}, "I1": {"Vzz_1e21_V_per_m2": -7.23, "asymmetry": 0.47, "Vzz_axis": "at 77° to its shortest bond (to Ba)", "isotope": "127I", "quadrupole_coupling_size_MHz": 120, "highest_NQR_line_MHz": 34.7}, "I2": {"Vzz_1e21_V_per_m2": -5.9, "asymmetry": 0.81, "Vzz_axis": "at 71° to its shortest bond (to Ba)", "isotope": "127I", "quadrupole_coupling_size_MHz": 98.1, "highest_NQR_line_MHz": 26.8}}}, "ground_state": {"method": "r²SCAN+rVV10", "program": "dft", "energy_above_hull_meV_per_atom": 80, "magnetic_order": "none"}, "notes_on_the_results": {"notes": ["By Löwdin's projections, I1's p orbital along the axis of Vzz holds 1.88 electrons, and the two across it 1.78 each on average; I2's p orbital along the axis of Vzz holds 1.87 electrons, and the two across it 1.80 each on average. These counts move charge from anions to cations, so they compare only between sites with like neighbours, and to about 0.03 electron. In our tests an imbalance of under 0.2 electron followed the gradient poorly.", "Where the asymmetry is near 1, Vzz's sign and axis say little."]}, "run_times": {"this_property": ["r²SCAN+rVV10 single point with electric field gradients (10 atoms, 98 k-points): 76 s on 4 vCPUs (Intel Xeon).", "r²SCAN+rVV10 single point (10 atoms, 98 k-points): 1.7 min on 4 vCPUs (Intel Xeon).", "Together these used 12 vCPU-minutes."]}}